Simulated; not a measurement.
{"formula": "La3GaAl3", "space_group": "C2/m", "property": "plasma frequency and Fermi velocity", "method": {"name": "r²SCAN", "program": "The DFT code and BoltzTraP2 26.3.1", "known_error": "In our tests on 28 metals, its plasma frequencies missed the measured ones by 13% in the median and were mostly too high, most of all in the magnets Fe and FeSn, at 1.7 and 2.6 times the measured."}, "notes": ["BoltzTraP2 interpolated the bands from 3322 irreducible k-points. The sums over the Fermi surface are at 300 K, without spin–orbit coupling. The plasma frequency is Drude's, unscreened. All electrons are taken to have one mean free path λ, which isn't calculated. Correlations that make electrons heavier are left out.", "These are the figures of the magnetic order that is given, and can change much with that order."], "caution": "The crystal's structure or ground state is in some doubt; see the notes after the results.", "structure": {"cell": {"a": 11.356, "b": 4.664, "c": 15.053, "beta": 109.66}, "sites": [["La", "4i", 0.0387, 0, 0.384], ["La", "4i", 0.0989, 0, 0.9164], ["La", "4i", 0.2502, 0, 0.2226], ["Ga", "4i", 0.2539, 0, 0.6076], ["Al", "4i", 0.3643, 0, 0.4599], ["Al", "4i", 0.396, 0, 0.9261], ["Al", "4i", 0.4492, 0, 0.7643]], "relaxed_in": "r²SCAN", "starting_structure": "a calculated one from the Alexandria database"}, "values": {"plasma_frequency_eV": 1.56, "rms_fermi_velocity_1e5_m_per_s": 2.24, "resistivity_times_mean_free_path_1e-16_ohm_m2": 49.6, "lowest_plasma_frequency_eV": 1.41, "highest_plasma_frequency_eV": 1.75, "resistivity_times_mean_free_path_along_best_axis_1e-16_ohm_m2": 41.9, "resistivity_times_mean_free_path_along_worst_axis_1e-16_ohm_m2": 57.9, "spin_polarisation_of_current_percent": 20}, "ground_state": {"method": "r²SCAN", "program": "dft", "energy_above_hull_meV_per_atom": 60, "magnetic_order": "ferromagnetic", "kind_of_order_is_decided_in_this_method": false}, "notes_on_the_results": {"notes": ["The plasma frequency is 1.75 eV at 14° from the normal to the ab plane, 1.50 along b and 1.41 at 14° from a, with a root mean square of 1.56.", "The resistivity times λ is 41.9 × 10⁻¹⁶ Ω m² at 10° from the normal to the ab plane, 51.8 along b and 57.9 at 10° from a, with a harmonic mean of 49.6.", "The mean plasma frequency is 1.21 eV for the majority spin and 0.99 eV for the minority spin, which add in squares. In these sums the two spins have 0.36 and 0.14 states per eV and atom, with root-mean-square velocities of 2.04 and 2.71 × 10⁵ m/s. With one relaxation time, the current's spin polarisation is 20%, in favour of the majority spin.", "The remaining notes are on the crystal's structure and ground state.", "The magnetic order is undecided, since the lowest states are too close to rank with confidence. DFT often gives a metal weak moments that the real one lacks, so this one's may not be real."]}, "run_times": {"this_property": ["r²SCAN single point with band energies, 13 runs (14 atoms, 300 k-points, spin-polarised): from 62 s (bands at 157 k-points) to 3.1 min (bands at 320 k-points) on 16 vCPUs (AMD EPYC), summing to 25 min.", "BoltzTraP2, band interpolation and Boltzmann transport, 4 runs (14 atoms): from 4 s (17 bands, 64 irreducible k-points) to 11 s (18 bands, 1,101 irreducible k-points) on 4 vCPUs (AMD EPYC), summing to 25 s.", "BoltzTraP2, band interpolation and Boltzmann transport (14 atoms, 18 bands, 3,322 irreducible k-points): 36 s on 32 vCPUs (AMD EPYC).", "Together these used 7.0 vCPU-hours."]}}